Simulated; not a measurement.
{"formula": "TiV6W5", "space_group": "Immm", "property": "electric field gradients and quadrupole couplings", "method": {"name": "r²SCAN", "program": "dft", "known_error": "In our tests on 74 crystals, none a known magnet or with a U, 83 quadrupole couplings lay typically 10% from the measured ones, but small ones can be far off, and in four salts with nearly degenerate d orbitals Fe's Mössbauer splittings were mostly 1.6 to 3 times too large."}, "notes": ["The gradients are for atoms at rest. Vzz is the tensor's principal value of largest size. A coupling is the size of eQVzz/h, for the isotope's tabulated quadrupole moment Q (Stone, IAEA, INDC(NDS)-0833, 2021). A site's number counts its element's sites in the structure's order.", "Spin–orbit coupling is left out, which can move the gradients at and beside W. In our tests it moved some heavy elements' by next to nothing, and Bi's in Bi₂Se₃ by over half.", "We haven't compared a gradient at W1 and W2 with measurement, so the known error doesn't cover it.", "The gradients are those of the magnetic state, whose order, uneven filling of the orbitals or slight distortion can give a site a gradient or an asymmetry that the structure's symmetry forbids. Where it makes a site's atoms differ, the largest is given. An NQR line leaves out the hyperfine field of that order, which would split it."], "caution": "Some of these results are doubtful; see the notes after them.", "structure": {"cell": {"a": 4.333, "b": 6.148, "c": 13.07}, "sites": [["Ti", "2a", 0, 0, 0], ["V", "4h", 0, 0.244, 0.5], ["V", "8l", 0, 0.2526, 0.1686], ["W", "2d", 0.5, 0, 0.5], ["W", "4i", 0, 0, 0.3325], ["W", "4j", 0.5, 0, 0.1635]], "relaxed_in": "r²SCAN", "starting_structure": "a calculated one from the Alexandria database"}, "values": {"sites": {"Ti": {"Vzz_1e21_V_per_m2": 0.58, "asymmetry": 0.42, "isotope": "49Ti", "quadrupole_coupling_size_MHz": 3.48, "highest_NQR_line_MHz": 0.731}, "V1": {"Vzz_1e21_V_per_m2": 1.74, "asymmetry": 0.68, "Vzz_axis": "along a", "isotope": "51V", "quadrupole_coupling_size_MHz": 2.19, "highest_NQR_line_MHz": 0.446}, "V2": {"Vzz_1e21_V_per_m2": 1.49, "asymmetry": 0.27, "Vzz_axis": "along its bonds to Ti and W", "isotope": "51V", "quadrupole_coupling_size_MHz": 1.87, "highest_NQR_line_MHz": 0.398}, "W1": {"Vzz_1e21_V_per_m2": -0.9, "asymmetry": 0.98}, "W2": {"Vzz_1e21_V_per_m2": -2.12, "asymmetry": 0.22}, "W3": {"Vzz_1e21_V_per_m2": null}}}, "ground_state": {"method": "r²SCAN", "program": "dft", "energy_above_hull_meV_per_atom": 17, "magnetic_order": "ferromagnetic", "kind_of_order_is_decided_in_this_method": false}, "notes_on_the_results": {"notes": ["In 10²¹ V/m², Vzz comes out as −0.75 (asymmetry 0.89) at W3. That isn't given as a value, since it changes much with the k-points.", "By Löwdin's projections, V1's d orbitals hold 4.00 electrons, and dxy + dx²−y² − (dxz + dyz)/2 − dz² is +0.02, with z along the axis of Vzz; V2's d orbitals hold 3.98 electrons, and dxy + dx²−y² − (dxz + dyz)/2 − dz² is +0.03, with z along the axis of Vzz. These counts move charge from anions to cations, so they compare only between sites with like neighbours, and to about 0.03 electron. A positive imbalance makes Vzz more positive, but uneven p orbitals, which aren't counted, often outweigh it.", "At Ti, W1 and W2, a coarser mesh of k-points may change the gradient by up to a quarter, or by 0.04 × 10²¹ V/m² where it is small.", "Where the asymmetry is near 1, Vzz's sign and axis say little.", "The remaining notes are on the crystal's structure and ground state.", "The magnetic order is undecided, since the lowest states are too close to rank with confidence. DFT often gives a metal weak moments that the real one lacks, so this one's may not be real."]}, "run_times": {"this_property": ["r²SCAN single point with electric field gradients, 2 runs (12 atoms, spin-polarised): 40 s (480 k-points) and 92 s (1,125 k-points) on 16 vCPUs (AMD EPYC).", "r²SCAN single point (12 atoms, 480 k-points, spin-polarised): 50 s on 16 vCPUs (AMD EPYC).", "Together these used 49 vCPU-minutes."]}}